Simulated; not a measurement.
{"formula": "NaPuTe2", "space_group": "R-3m", "property": "band gap", "method": {"name": "HSE06, without phonons or spin–orbit coupling", "program": "dft", "known_error": "We have no test on such magnets, and in our tests on four magnetic dioxides of actinides HSE06 missed the measured gap by 0.3 eV on average."}, "notes": ["The least direct gap is taken within one spin.", "HSE06's band edges were sought on its k-mesh, at points where the ground state's bands lie at or near their edges, and where its own levels pointed to a narrower gap. So a place that symmetry doesn't fix is usually taken from those bands, and is only rough.", "HSE06 with spin–orbit coupling isn't set up here for magnets.", "Spin–orbit coupling, which is left out, splits a partly filled f shell, and may change this gap markedly.", "Coordinates of k are in the reciprocal axes of the conventional cell.", "The remaining notes are on the crystal's structure and ground state.", "A partly filled 5f shell has several states in r²SCAN, and a calculation can end in one that is up to 0.1 eV per atom above the lowest, with another gap and another ranking of the magnetic orders. In our tests, r²SCAN's volumes for metals with moments on plutonium ran from 6% too small to 10% too large.", "The ground state's moments on plutonium are the spins alone, without the orbital moments that spin–orbit coupling brings. The real moments on plutonium, and their order, may be quite different, and in many such metals they vanish.", "DFT can miss strong correlation in the 5f bands of plutonium, so the real states at the Fermi level may be quite different.", "r²SCAN+rVV10 can give a metal moments that are too large, or that the real one lacks, and can choose the wrong order."], "caution": "The crystal's structure or ground state is in some doubt; see the notes after the results.", "values": {"band_gap_eV": 1.15, "gap_type": "indirect", "valence_top_at": "Γ", "conduction_bottom_at": "zone-boundary point k = (0, 0.5, 1)", "least_direct_gap_eV": 1.97, "least_direct_gap_at": "near k = (0, 0.02, 1.11)", "band_gap_with_spin_orbit_eV": null}, "structure": {"cell": {"a": 4.522, "c": 21.994}, "sites": [["Na", "3a", 0, 0, 0], ["Pu", "3b", 0, 0, 0.5], ["Te", "6c", 0, 0, 0.2464]], "relaxed_in": "r²SCAN+rVV10", "starting_structure": "a calculated one from the Alexandria database"}, "ground_state": {"method": "r²SCAN+rVV10", "program": "dft", "energy_above_hull_meV_per_atom": 0, "band_gap_eV": 0.0, "band_gap_with_spin_orbit_eV": 0.0, "magnetic_order": "ferromagnetic", "kind_of_order_is_decided_in_this_method": false}, "notes_on_the_results": {"notes": ["Both edges belong to the majority spin.", "The structure was relaxed as a metal's, since r²SCAN+rVV10 leaves it no gap.", "The remaining notes are on the crystal's structure and ground state.", "The magnetic order is undecided, since the lowest states are too close to rank with confidence.", "A distortion to a lower symmetry strains the crystal by up to 1.0%, which is averaged out in the structure that is given.", "The ground state's bands, in r²SCAN+rVV10, touch or overlap only slightly, and that functional can close a real gap.", "Spin–orbit coupling takes the ground state's density of states at the Fermi level from 0.06 to 0.09 per eV per atom."]}, "run_times": {"this_property": ["HSE06 single point with band energies, 2 runs (4 atoms, 108 k-points, bands at 6 k-points, spin-polarised): 5.5 to 16 min each on 16 vCPUs (Intel Xeon).", "PBEsol+U single point, 2 runs (4 atoms, 24 k-points, spin-polarised): 2 to 5 s each on 4 vCPUs (AMD EPYC).", "PBEsol+U search for the lowest filling of the orbitals (4 atoms, 24 k-points, spin-polarised, light settings): 19 s on 4 vCPUs (AMD EPYC).", "Together these used 5.6 vCPU-hours."]}}